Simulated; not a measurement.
{"formula": "CuZnGe2O6", "space_group": "C2/c", "property": "a calculation that gave no result", "of": {"calculation": "magnetocrystalline anisotropy", "settings": {"functional": "r2SCAN", "self-consistent": false}}, "method": {"name": "magnetocrystalline anisotropy, for the crystal as relaxed in r²SCAN+U (U = 3 eV on Cu)", "program": "dft"}, "notes": ["The remaining notes are on the crystal's structure and ground state.", "In our tests on ten oxides and oxychlorides of divalent Cu, the gap in r²SCAN with a U missed measured ones by 0.4 eV on average, and was from 1.0 too narrow to 0.4 too wide.", "r²SCAN+U can choose the wrong magnetic order, or give one to a crystal that really has none."], "caution": "The crystal's structure or ground state is in some doubt; see the notes after the results.", "structure": {"cell": {"a": 9.786, "b": 9.078, "c": 5.162, "beta": 103.98}, "sites": [["Cu", "4e", 0, 0.2671, 0.25], ["Zn", "4e", 0, 0.907, 0.25], ["Ge", "8f", 0.1991, 0.4072, 0.7728], ["O", "8f", 0.1173, 0.0896, 0.1344], ["O", "8f", 0.1157, 0.2548, 0.6058], ["O", "8f", 0.14, 0.4338, 1.0715]], "relaxed_in": "r²SCAN+U (U = 3 eV on Cu)", "starting_structure": "a calculated one from the Alexandria database"}, "ground_state": {"method": "r²SCAN+U", "program": "dft", "energy_above_hull_meV_per_atom": 39, "magnetic_order": "antiferromagnetic"}, "notes_on_the_results": {"notes": ["The anisotropy is not settled, since second variation couldn't be solved, and self-consistent runs alone aren't made for an order of so low a symmetry. The finest k-mesh has 54 points, with a smearing of 0.05 eV.", "The remaining notes are on the crystal's structure and ground state.", "The crystal's relaxation moved far from the starting structure."]}, "run_times": {"this_calculation": ["r²SCAN single point with force-theorem magnetic anisotropy, stopped by an error (20 atoms, 54 k-points, spin-polarised): 38 s on 16 vCPUs (AMD EPYC).", "r²SCAN single point (20 atoms, 54 k-points, spin-polarised): 72 s on 4 vCPUs (AMD EPYC).", "pymatgen, Ewald sums of magnetic dipoles: 1 s on 4 vCPUs (AMD EPYC).", "Together these used 15 vCPU-minutes."]}}